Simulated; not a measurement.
{"formula": "Pb5HfTi4O15", "space_group": "Cm", "property": "relaxed structure and formation energy", "method": {"name": "r²SCAN", "program": "dft", "known_error": "On oxides and halides in our tests, it missed measured formation enthalpies by 0.07 eV per atom and volumes by 1% on average. Its competing phases and elements may have used any of our builds. Put on one zero, their energies agreed within 0.13 meV per atom in nine of ten, but about one magnetic run in fifty ended in another state."}, "notes": ["A learned potential took the relaxation's first steps, and DFT finished it. No distortion of lower symmetry was looked for, except any that an order of spins or orbitals brings, so the crystal may be unstable against one.", "The values with spin–orbit coupling rest on a further run, with no atom moved. All the others leave it out. In our tests on four compounds of Pb, formation energies lay 0.12 eV per atom below measured enthalpies on average without the coupling, and 0.03 below with it.", "The hull is built from a list of measured and predicted phases of these elements, in the same method. Most of those were relaxed by a learned potential and then loosely by DFT, which in a few left the potential's cell as it was.", "In our tests the cohesive energies of 22 transition metals missed by 0.4 eV per atom on average, and a compound carries its elements' errors in proportion.", "Without spin–orbit coupling, which lowers free atoms of Tl, Pb, Bi and Po, the cohesive energy is too high.", "A label such as Pb1 counts that element's sites, in the structure's order.", "The formation energy is relative to fcc Pb, hcp Hf, ω-Ti (lower in r²SCAN than its usual form) and O₂ molecules.", "The relaxed crystal is itself among the listed phases, one from the Materials Project.", "The gap in r²SCAN is typically 20 to 30% too narrow, by our tests."], "caution": "Some of these results are doubtful; see the notes after them.", "structure": {"cell": {"a": 10.265, "b": 5.536, "c": 11.877, "beta": 101.39}, "sites": [["Pb", "2a", 0, 0, 0], ["Pb", "2a", 0.1935, 0, 0.6105], ["Pb", "2a", 0.3945, 0, 0.2098], ["Pb", "2a", 0.5965, 0, 0.8079], ["Pb", "2a", 0.7906, 0, 0.4145], ["Hf", "2a", 0.716, 0, 0.1187], ["Ti", "2a", 0.1071, 0, 0.3193], ["Ti", "2a", 0.3225, 0, 0.9179], ["Ti", "2a", 0.5117, 0, 0.5184], ["Ti", "2a", 0.9141, 0, 0.7152], ["O", "2a", 0.1581, 0, 0.8366], ["O", "2a", 0.3499, 0, 0.4393], ["O", "2a", 0.5401, 0, 0.0243], ["O", "2a", 0.7523, 0, 0.633], ["O", "2a", 0.9435, 0, 0.2368], ["O", "4b", 0.0017, 0.2492, 0.6352], ["O", "4b", 0.0975, 0.2504, 0.4361], ["O", "4b", 0.1968, 0.2409, 0.2404], ["O", "4b", 0.3052, 0.2437, 0.0333], ["O", "4b", 0.4032, 0.2531, 0.8321]], "relaxed_in": "r²SCAN", "before_relaxation": {"source": "a calculated one from the Materials Project", "space_group": "Cm", "cell": {"a": 10.593, "b": 5.554, "c": 11.983, "beta": 99.61}, "sites": [["Pb", "2a", 0, 0, 0], ["Pb", "2a", 0.1927, 0, 0.6115], ["Pb", "2a", 0.3952, 0, 0.2095], ["Pb", "2a", 0.5948, 0, 0.8095], ["Pb", "2a", 0.7901, 0, 0.4168], ["Hf", "2a", 0.7165, 0, 0.1212], ["Ti", "2a", 0.1074, 0, 0.3205], ["Ti", "2a", 0.3223, 0, 0.9198], ["Ti", "2a", 0.5128, 0, 0.5203], ["Ti", "2a", 0.9143, 0, 0.7161], ["O", "2a", 0.1646, 0, 0.8423], ["O", "2a", 0.3566, 0, 0.4458], ["O", "2a", 0.5473, 0, 0.0312], ["O", "2a", 0.7586, 0, 0.6369], ["O", "2a", 0.9497, 0, 0.2414], ["O", "4b", 0.0053, 0.2486, 0.6389], ["O", "4b", 0.1008, 0.2503, 0.4396], ["O", "4b", 0.2004, 0.2413, 0.2438], ["O", "4b", 0.3079, 0.2446, 0.0366], ["O", "4b", 0.4065, 0.2524, 0.835]]}}, "values": {"formation_energy_eV_per_atom": -2.579, "energy_above_hull_meV_per_atom": 12, "cohesive_energy_eV_per_atom": 5.85, "band_gap_eV": 2.27, "density_g_per_cm3": 8.26, "volume_Å3_per_atom": 13.23, "magnetic_order": "none", "formation_energy_with_spin_orbit_eV_per_atom": -2.514, "band_gap_with_spin_orbit_eV": 2.24, "dimensions_of_bonding": 3, "is_polar": true, "nearest_neighbours_Å": {"Ti–O": 1.74, "Hf–O": 1.93, "Pb–O": 2.46}, "neighbours": {"Pb1, Pb2, Pb4 and Pb5": "8 O at 2.46 to 2.98 Å [4 more O at 3.35 to 3.43 Å]", "Pb3": "8 O (4 at 2.51 and 4 at 2.82 to 2.90 Å) [4 more O at 3.36 to 3.37 Å]", "Hf": "6 O (5 at 1.93 to 2.07 and 1 at 2.47 Å) [HfO₆ octahedron, uneven bonds, angles 79 to 101°]", "Ti1": "5 O (1 at 1.77, 2 at 1.96 and 2 at 1.98 Å) [TiO₅ square pyramid; 1 more O at 2.61 Å]", "Ti2": "6 O (5 at 1.77 to 2.00 and 1 at 2.34 Å) [TiO₆ octahedron, uneven bonds, angles 80 to 100°]", "Ti3 and Ti4": "5 O (1 at 1.74 to 1.75 and 4 at 1.97 to 1.99 Å) [TiO₅ square pyramid; 1 more O at 2.57 to 2.63 Å]", "O1, O2 and O4": "1 Ti at 1.74 to 1.77 Å and 4 Pb at 2.70 to 2.86 Å", "O3": "1 Hf at 1.93 Å, 1 Ti at 2.34 Å (Hf–O–Ti 177°) and 4 Pb (1 at 2.74, 2 at 2.80 and 1 at 2.90 Å)", "O5": "1 Ti at 1.77 Å, 1 Hf at 2.47 Å (Ti–O–Hf 179°) and 4 Pb (2 at 2.82, 1 at 2.87 and 1 at 2.98 Å)", "O6, O7 and O10": "2 Ti at 1.97 to 2.00 Å (156 to 159° apart) and 2 Pb at 2.46 to 2.52 Å", "O8 and O9": "1 Ti at 1.96 Å, 1 Hf at 2.06 to 2.07 Å (Ti–O–Hf 157 to 158°) and 2 Pb at 2.51 to 2.55 Å"}, "shortest_distances_of_other_pairs_Å": {"Pb–Ti": 3.32, "Pb–Hf": 3.38, "Pb–Pb": 3.84, "Ti–Ti": 3.88, "Hf–Ti": 3.95}, "lowest_mixture_of_other_formulas": [{"formula": "PbTiO3", "space_group": "P4mm", "share_of_atoms": 0.8, "formation_energy_eV_per_atom": -2.544, "structure_is_from": "the Materials Project"}, {"formula": "HfO2", "space_group": "P2_1/c", "share_of_atoms": 0.12, "formation_energy_eV_per_atom": -3.802, "structure_is_from": "the Materials Project"}, {"formula": "PbO", "space_group": "P4/nmm", "share_of_atoms": 0.08, "formation_energy_eV_per_atom": -1.248, "structure_is_from": "the Materials Project"}], "energy_above_that_mixture_meV_per_atom": 12}, "notes_on_the_results": {"notes": ["Through its 8 O, each Pb shares faces with 4 Pb, 0 to 2 Hf and 0 to 2 Ti, edges with 1 to 4 Ti, and corners with 4 Pb, 0 to 2 Hf and 2 to 4 Ti. Through its 6 O, Hf shares faces with 4 Pb, and corners with 4 Pb and 6 Ti. Through its 5 O, Ti1 shares edges with 4 Pb, and corners with 4 Pb, 3 Hf and 2 Ti (Ti–O–Ti 157°). Through its 6 O, Ti2 shares faces with 4 Pb, and corners with 4 Pb, 3 Hf and 2 Ti (Ti–O–Ti 159°). Through their 5 O, Ti3 and Ti4 each share edges with 4 Pb, and corners with 4 Pb and 4 Ti (Ti–O–Ti 156 to 159°).", "Another structure of this formula, one from the Materials Project in space group Pmm2, is level with the crystal, and has nearly the same volume.", "No moments survive from a start with parallel spins.", "Whether the band gap is direct is left open, since the calculated cell is nearly 5 copies of a smaller one, whose bands it folds together."]}, "run_times": {"relaxation_and_ground_state": ["The learned potential PET-MAD, first guess at the structure, which DFT may not use (25 atoms): 17 s on 4 vCPUs (Intel Xeon).", "r²SCAN single point, 3 runs (25 atoms): from 36 s (144 k-points) to 58 s (30 k-points, spin-polarised) on 4 vCPUs, summing to 2.2 min.", "r²SCAN relaxation (25 atoms, 30 k-points, 7 steps): 36 s on 4 vCPUs (Intel Xeon 6975P-C).", "r²SCAN single point with band energies, 3 runs (25 atoms, 30 k-points): from 42 s (bands at 20 k-points) to 2.1 min (bands at 63 k-points) on 4 vCPUs (Intel Xeon), summing to 4.6 min.", "r²SCAN+SOC single point with band energies (25 atoms, 24 k-points, bands at 12 k-points): 2.2 min on 4 vCPUs (Intel Xeon Platinum 8488C).", "Together these used 40 vCPU-minutes."]}}